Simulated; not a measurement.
{"formula": "Cu2MnSnS4", "space_group": "I-42m", "property": "surface energy and band edges", "of": {"face": "(1 0 3)", "terminations": ["half a plane of Cu, with S at 0.29 Å and Sn at 0.75 Å beneath it as cut", "half a plane of Cu, with S at 0.28 Å and Mn at 0.75 Å beneath it as cut"]}, "method": {"name": "r²SCAN on a slab", "program": "dft"}, "notes": ["The cut leaves half of one plane on each side, and a face that ends in a whole plane can have very different values.", "The cut breaks 7.4 Cu–S (2.30 Å), 1.9 Mn–S (2.41 Å) and 1.9 Sn–S (2.44 Å) bonds per nm², for the two new faces together.", "The slab's two sides differ, so its energy and stress are their means, and any pair of numbers is in the order of the terminations.", "The slab is bare and stoichiometric. A learned potential (PET-OMat) chose its cut and starting positions, from which r²SCAN relaxed it, with its middle held.", "The values leave out spin–orbit coupling.", "The remaining notes are on the crystal's structure and ground state.", "r²SCAN can choose the wrong magnetic order, or give one to a crystal that really has none."], "caution": "Some of these results are doubtful; see the notes after them.", "values": {"mean_surface_energy_J_per_m2": null, "ionisation_energy_eV": null, "electron_affinity_eV": null}, "structure": {"cell": {"a": 5.485, "c": 10.806}, "sites": [["Cu", "4d", 0, 0.5, 0.25], ["Mn", "2a", 0, 0, 0], ["Sn", "2b", 0, 0, 0.5], ["S", "8i", 0.2482, 0.2482, 0.1349]], "relaxed_in": "r²SCAN", "starting_structure": "a calculated one from the Materials Project", "slab": {"atoms": 96, "thickness_A": 18.1, "surface_cell": {"a": 10.22, "b": 10.97, "gamma": 74.4}}}, "ground_state": {"method": "r²SCAN", "program": "dft", "energy_above_hull_meV_per_atom": 8, "magnetic_order": "antiferromagnetic"}, "notes_on_the_results": {"notes": ["The slab, or the cell that it's set against, may not have kept the crystal's state of spins and orbitals, since the slab has under a quarter of that cell's gap. So its figures are unreliable, and none is given as a value.", "The remaining notes are on the crystal's structure and ground state.", "Without a U, the gap in r²SCAN of a compound with moments on an open d shell can be several times too narrow."], "on_the_method": {"known_error": "None applies, since it gives no value."}}, "run_times": {"this_property": ["The learned potential PET-OMat, first guess at the structure, which DFT may not use (16 atoms): 15 s on 4 vCPUs (Intel Xeon).", "The learned potential PET-OMat, screening and relaxations of candidate slabs, 5 runs: from 60 s (at most 96 atoms, 1 face) to 6.4 min (at most 96 atoms, 12 faces) on 16 vCPUs (AMD EPYC), summing to 12 min.", "r²SCAN relaxation in a fixed cell, 10 runs (spin-polarised, cell with vacuum): from 69 s (32 atoms, 15 k-points, 4 steps) to 17 min (64 atoms, 16 k-points, 12 steps) on 16 vCPUs (AMD EPYC), summing to 56 min.", "r²SCAN relaxation in a fixed cell (80 atoms, 18 k-points, spin-polarised, cell with vacuum, 6 steps): 5.9 min on 32 vCPUs (AMD EPYC).", "r²SCAN single point, 28 runs (spin-polarised): from 23 s (16 atoms, 99 k-points) to 16 min (80 atoms, 45 k-points, cell with vacuum) on 16 vCPUs (AMD EPYC), summing to 2.1 h.", "r²SCAN single point, 3 runs (spin-polarised, cell with vacuum): from 4.5 min to 22 min (both of those: 80 atoms, 45 k-points) on 32 vCPUs (AMD EPYC), summing to 32 min.", "r²SCAN single point with band energies, 3 runs (spin-polarised): from 14 s (16 atoms, 64 k-points, bands at 1 k-point) to 22 min (96 atoms, 30 k-points, bands at 14 k-points, cell with vacuum) on 16 vCPUs (AMD EPYC), summing to 25 min.", "r²SCAN single point with band energies (16 atoms, 24 k-points, bands at 1 k-point, spin-polarised): 22 s on 4 vCPUs (AMD EPYC).", "HSE06 single point (16 atoms, 24 k-points, spin-polarised): 44 s on 16 vCPUs (AMD EPYC).", "HSE06 single point (32 atoms, 6 k-points, spin-polarised, cell with vacuum): 41 min on 16 vCPUs (AMD EPYC).", "HSE06 single point, 2 runs (48 atoms, 8 k-points, spin-polarised, cell with vacuum): 1.9 to 2.7 h each on 32 vCPUs (AMD EPYC).", "HSE06 single point, unfinished (64 atoms, 4 k-points, spin-polarised, cell with vacuum): 7.5 h on 32 vCPUs (AMD EPYC).", "Together these used 476 vCPU-hours.", "These runs were for 6 cuts of its faces together."]}}